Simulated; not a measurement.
{"formula": "Ca4RhAu", "space_group": "P4/mmm", "property": "plasma frequency and Fermi velocity", "method": {"name": "r²SCAN", "program": "The DFT code and BoltzTraP2 26.3.1", "known_error": "In our tests on 28 metals, its plasma frequencies missed the measured ones by 13% in the median and were mostly too high, most of all in the magnets Fe and FeSn, at 1.7 and 2.6 times the measured."}, "notes": ["BoltzTraP2 interpolated the bands from 735 irreducible k-points. The sums over the Fermi surface are at 300 K, without spin–orbit coupling. The plasma frequency is Drude's, unscreened. All electrons are taken to have one mean free path λ, which isn't calculated. Correlations that make electrons heavier are left out."], "values": {"plasma_frequency_eV": 2.69, "rms_fermi_velocity_1e5_m_per_s": 5.02, "resistivity_times_mean_free_path_1e-16_ohm_m2": 34.5, "lowest_plasma_frequency_eV": 2.58, "highest_plasma_frequency_eV": 2.75, "resistivity_times_mean_free_path_along_best_axis_1e-16_ohm_m2": 33.0, "resistivity_times_mean_free_path_along_worst_axis_1e-16_ohm_m2": 38.1}, "structure": {"cell": {"a": 4.943, "c": 7.069}, "sites": [["Ca", "4i", 0, 0.5, 0.2369], ["Rh", "1a", 0, 0, 0], ["Au", "1d", 0.5, 0.5, 0.5]], "relaxed_in": "r²SCAN", "starting_structure": "a calculated one from the Alexandria database"}, "ground_state": {"method": "r²SCAN", "program": "dft", "energy_above_hull_meV_per_atom": 67, "magnetic_order": "none"}, "notes_on_the_results": {"notes": ["The plasma frequency is 2.75 eV in the ab plane and 2.58 along c, with a root mean square of 2.69. On their own k-mesh, these sums have 0.32 states per eV and atom at the Fermi level.", "The resistivity times λ is 33.0 × 10⁻¹⁶ Ω m² in the ab plane and 38.1 along c, with a harmonic mean of 34.5.", "The remaining notes are on the crystal's structure and ground state.", "The crystal lies 67 meV per atom above another structure of this formula, one from Alexandria in space group C2/c."]}, "run_times": {"this_property": ["r²SCAN single point with band energies, 2 runs (6 atoms, 256 k-points): 18 s (bands at 60 k-points) and 23 s (bands at 126 k-points) on 4 vCPUs (Intel Xeon).", "r²SCAN single point with band energies, 5 runs (6 atoms, 256 k-points): from 13 s (bands at 280 k-points) to 22 s (bands at 735 k-points) on 16 vCPUs (Intel Xeon), summing to 80 s.", "BoltzTraP2, band interpolation and Boltzmann transport, 4 runs (6 atoms, 4 bands): from 3 s (60 irreducible k-points) to 7 s (735 irreducible k-points) on 4 vCPUs (Intel Xeon), summing to 20 s.", "Together these used 25 vCPU-minutes."]}}